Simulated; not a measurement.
{"formula": "Sc3IrGa3Ge2", "space_group": "P-62m", "property": "plasma frequency and Fermi velocity", "method": {"name": "r²SCAN", "program": "The DFT code and BoltzTraP2 26.3.1", "known_error": "In our tests on 28 metals, its plasma frequencies missed the measured ones by 13% in the median and were mostly too high, most of all in the magnets Fe and FeSn, at 1.7 and 2.6 times the measured."}, "notes": ["BoltzTraP2 interpolated the bands from 126 irreducible k-points. The sums over the Fermi surface are at 300 K, without spin–orbit coupling. The plasma frequency is Drude's, unscreened. All electrons are taken to have one mean free path λ, which isn't calculated. Correlations that make electrons heavier are left out."], "values": {"plasma_frequency_eV": 2.86, "rms_fermi_velocity_1e5_m_per_s": 4.71, "resistivity_times_mean_free_path_1e-16_ohm_m2": 29.3, "lowest_plasma_frequency_eV": 2.75, "highest_plasma_frequency_eV": 3.06, "resistivity_times_mean_free_path_along_best_axis_1e-16_ohm_m2": 21.7, "resistivity_times_mean_free_path_along_worst_axis_1e-16_ohm_m2": 35.5}, "structure": {"cell": {"a": 6.672, "c": 4.049}, "sites": [["Sc", "3f", 0.4116, 0, 0], ["Ir", "1a", 0, 0, 0], ["Ga", "3g", 0.7598, 0, 0.5], ["Ge", "2d", "1/3", "2/3", 0.5]], "relaxed_in": "r²SCAN", "starting_structure": "a calculated one from the Alexandria database"}, "ground_state": {"method": "r²SCAN", "program": "dft", "energy_above_hull_meV_per_atom": 0, "magnetic_order": "none"}, "notes_on_the_results": {"notes": ["The plasma frequency is 2.75 eV in the ab plane and 3.06 along c, with a root mean square of 2.86. On their own k-mesh, these sums have 0.24 states per eV and atom at the Fermi level.", "The resistivity times λ is 35.5 × 10⁻¹⁶ Ω m² in the ab plane and 21.7 along c, with a harmonic mean of 29.3."]}, "run_times": {"this_property": ["r²SCAN single point with band energies, 2 runs (9 atoms, 360 k-points): 25 s (bands at 56 k-points) and 36 s (bands at 126 k-points) on 4 vCPUs (AMD EPYC).", "r²SCAN single point with band energies (9 atoms, 360 k-points, bands at 320 k-points): 23 s on 16 vCPUs (AMD EPYC).", "BoltzTraP2, band interpolation and Boltzmann transport, 2 runs (9 atoms): 3 s (5 bands, 56 irreducible k-points) and 4 s (6 bands, 126 irreducible k-points) on 4 vCPUs (AMD EPYC).", "Together these used 11 vCPU-minutes."]}}